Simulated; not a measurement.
{"formula": "BeH2", "space_group": "Ibam", "property": "formation and cohesive energy", "units": {"formation energy": "eV per atom", "cohesive energy": "eV per atom"}, "notes": ["The measured volume is a single paper's, mostly at room temperature, and other papers' can differ from it by 1 or 2%.", "These energies are for 0 K, without zero-point motion, and without spin–orbit coupling unless their method names it.", "The starting structure is a measured one from the Crystallography Open Database, with 18 atoms in the primitive cell.", "A method without structure_from relaxed the crystal itself. Its time sums all of its runs on this crystal, with any search of magnetic orders. A method with structure_from starts from that ground state, whose runs its time leaves out, and so does one with relaxed_again_from, which then relaxes the crystal by its own method. Runs on elements and free atoms, which many crystals share, are mostly left out too. Machines differ, so like runs' times can differ severalfold. K-points are counted before symmetry."], "calculated": {"learned potentials": [{"method": "MACE-MPA-0 (a learned potential that was trained on PBE), at its own relaxed structure and not DFT's", "program": "UPET 0.3.1; MACE 0.3.16; ASE 3.30", "values": {"formation energy": -0.052}, "vCPU_hours": 0.21, "longest_run": "The learned potentials MACE-MPA-0, PET-MAD, PET-OMat and PET-OMATPES, relaxation in each (12 atoms): 41 s on 4 vCPUs (Intel Xeon)", "time_is_shared_with": ["PET-MAD", "PET-OMATPES", "PET-OMat"]}, {"method": "PET-MAD (a learned potential that was trained on r²SCAN), at its own relaxed structure and not DFT's", "program": "UPET 0.3.1; MACE 0.3.16; ASE 3.30", "values": {"formation energy": -0.091}, "vCPU_hours": 0.21, "longest_run": "The learned potentials MACE-MPA-0, PET-MAD, PET-OMat and PET-OMATPES, relaxation in each (12 atoms): 41 s on 4 vCPUs (Intel Xeon)", "time_is_shared_with": ["PET-OMATPES", "PET-OMat", "MACE-MPA-0"]}, {"method": "PET-OMat (a learned potential that was trained on PBE), at its own relaxed structure and not DFT's", "program": "UPET 0.3.1; MACE 0.3.16; ASE 3.30", "values": {"formation energy": -0.055}, "vCPU_hours": 0.21, "longest_run": "The learned potentials MACE-MPA-0, PET-MAD, PET-OMat and PET-OMATPES, relaxation in each (12 atoms): 41 s on 4 vCPUs (Intel Xeon)", "time_is_shared_with": ["PET-MAD", "PET-OMATPES", "MACE-MPA-0"]}, {"method": "PET-OMATPES (a learned potential that was trained on r²SCAN), at its own relaxed structure and not DFT's", "program": "UPET 0.3.1; MACE 0.3.16; ASE 3.30", "values": {"formation energy": -0.098}, "vCPU_hours": 0.21, "longest_run": "The learned potentials MACE-MPA-0, PET-MAD, PET-OMat and PET-OMATPES, relaxation in each (12 atoms): 41 s on 4 vCPUs (Intel Xeon)", "time_is_shared_with": ["PET-MAD", "PET-OMat", "MACE-MPA-0"]}], "the local density approximation": [{"method": "LDA", "program": "our DFT code", "notes": ["Its PAW files were made for PBE, and in tests two programs' LDA formation energies typically differed by 0.01 eV per atom, and by 0.02 in oxides."], "values": {"formation energy": -0.145}, "volume_above_measured_percent": -13.7, "vCPU_hours": 0.05, "longest_run": "Our DFT code, LDA relaxation (18 atoms, 81 k-points, 8 steps): 11 s on 4 vCPUs (Intel Xeon)"}], "GGAs": [{"method": "AM05", "program": "VASP 6.6.1", "notes": ["H₂ and N₂ may have been run in smaller boxes in this functional, which moves their energies by about 4 and 3 meV per atom."], "values": {"formation energy": 0.017}, "volume_above_measured_percent": -6.4}, {"method": "BLYP", "program": "our DFT code", "values": {"formation energy": -0.192}, "volume_above_measured_percent": 8.9, "vCPU_hours": 0.044, "longest_run": "Our DFT code, BLYP single point (18 atoms, 81 k-points, spin-polarised): 9 s on 4 vCPUs (Intel Xeon)"}, {"method": "PBE", "program": "VASP 6.6.1", "values": {"formation energy": -0.05}, "volume_above_measured_percent": -2.4}, {"method": "PBE", "program": "our DFT code", "values": {"formation energy": -0.053}, "volume_above_measured_percent": -2.3, "vCPU_hours": 0.041, "longest_run": "Our DFT code, PBE single point (18 atoms, 81 k-points, spin-polarised): 10 s on 4 vCPUs (Intel Xeon)"}, {"method": "PBEsol", "program": "our DFT code", "values": {"formation energy": -0.062}, "volume_above_measured_percent": -9.5, "vCPU_hours": 0.043, "longest_run": "Our DFT code, PBEsol single point (18 atoms, 81 k-points, spin-polarised): 7 s on 4 vCPUs (Intel Xeon)"}, {"method": "PBEsol", "program": "VASP 6.6.1", "values": {"formation energy": -0.062}, "volume_above_measured_percent": -9.3}, {"method": "revPBE", "program": "our DFT code", "values": {"formation energy": -0.006}, "volume_above_measured_percent": 4.5, "vCPU_hours": 0.05, "longest_run": "Our DFT code, revPBE single point (18 atoms, 288 k-points): 21 s on 4 vCPUs (Intel Xeon)"}, {"method": "RPBE", "program": "our DFT code", "values": {"formation energy": -0.01}, "volume_above_measured_percent": 6.6, "vCPU_hours": 0.047, "longest_run": "Our DFT code, RPBE relaxation (18 atoms, 81 k-points, 8 steps): 12 s on 4 vCPUs (Intel Xeon)"}], "GGAs with dispersion forces": [{"method": "BEEF-vdW", "program": "VASP 6.6.1", "values": {"formation energy": -0.047}, "volume_above_measured_percent": 5.2}, {"method": "optB86b-vdW", "program": "VASP 6.6.1", "values": {"formation energy": -0.101}, "volume_above_measured_percent": -4.5}, {"method": "optB88-vdW", "program": "VASP 6.6.1", "values": {"formation energy": -0.163}, "volume_above_measured_percent": -2.6}, {"method": "PBE+D3", "program": "our DFT code", "values": {"formation energy": -0.03}, "volume_above_measured_percent": -11.3, "vCPU_hours": 0.05, "longest_run": "Our DFT code, PBE+D3 single point with band energies (18 atoms, 81 k-points, bands at 103 k-points): 9 s on 4 vCPUs (Intel Xeon)"}, {"method": "rev-vdW-DF2", "program": "VASP 6.6.1", "values": {"formation energy": -0.1}, "volume_above_measured_percent": -4.2}, {"method": "revPBE+D3", "program": "our DFT code", "values": {"formation energy": 0.045}, "volume_above_measured_percent": -15.6, "vCPU_hours": 0.058, "longest_run": "Our DFT code, revPBE+D3 single point (18 atoms, 375 k-points): 21 s on 4 vCPUs (Intel Xeon)"}, {"method": "rVV10", "program": "VASP 6.6.1", "values": {"formation energy": -0.119}, "volume_above_measured_percent": -2.4}, {"method": "vdW-DF-cx", "program": "VASP 6.6.1", "values": {"formation energy": -0.067}, "volume_above_measured_percent": -5.4}, {"method": "vdW-DF2", "program": "VASP 6.6.1", "values": {"formation energy": -0.252}, "volume_above_measured_percent": 6.8}, {"method": "vdW-DF3-opt2", "program": "VASP 6.6.1", "values": {"formation energy": -0.114}, "volume_above_measured_percent": -5.7}, {"method": "BEEF-vdW, with its ensemble's spread", "program": "VASP 6.6.1", "relaxed_again_from": "r²SCAN", "uncertainty_of_the_calculation": {"formation energy": 0.17}, "values": {"formation energy": -0.047}}], "meta-GGAs": [{"method": "LAK", "program": "VASP 6.6.1", "values": {"formation energy": -0.102}, "volume_above_measured_percent": 0.1}, {"method": "MS2", "program": "VASP 6.6.1", "values": {"formation energy": -0.166}, "volume_above_measured_percent": -5.3}, {"method": "OFR2", "program": "VASP 6.6.1", "notes": ["In our tests this functional took one or more elements, which it isn't run on, to energies that seem too low by over 0.1 eV per atom. A compound could do the same."], "values": {"formation energy": -0.081}, "volume_above_measured_percent": -5.2}, {"method": "revTPSS", "program": "VASP 6.6.1", "notes": ["In our tests this functional took one or more elements, which it isn't run on, to energies that seem too low by over 0.1 eV per atom. A compound could do the same."], "values": {"formation energy": -0.12}, "volume_above_measured_percent": -3.7}, {"method": "r²SCAN", "program": "our DFT code", "values": {"formation energy": -0.09, "cohesive energy": 2.91}, "volume_above_measured_percent": -3.7, "vCPU_hours": 0.047, "longest_run": "Our DFT code, r²SCAN single point (18 atoms, 288 k-points): 11 s on 4 vCPUs (Intel Xeon)"}, {"method": "r²SCAN", "program": "VASP 6.6.1", "values": {"formation energy": -0.089, "cohesive energy": 2.91}, "volume_above_measured_percent": -3.0}, {"method": "r²SCAN", "program": "ABINIT 10.8.3", "values": {"formation energy": -0.09}, "volume_above_measured_percent": -3.4}, {"method": "r²SCAN+D3", "program": "our DFT code", "values": {"formation energy": -0.081}, "volume_above_measured_percent": -7.2, "vCPU_hours": 0.049, "longest_run": "Our DFT code, r²SCAN+D3 single point with band energies (18 atoms, 81 k-points, bands at 76 k-points): 10 s on 4 vCPUs (Intel Xeon)"}, {"method": "r²SCAN+D4", "program": "our DFT code", "values": {"formation energy": -0.108}, "volume_above_measured_percent": -5.7, "vCPU_hours": 0.043, "longest_run": "Our DFT code, r²SCAN+D4 relaxation (18 atoms, 81 k-points, 7 steps): 10 s on 4 vCPUs (Intel Xeon)"}, {"method": "r²SCAN+rVV10", "program": "our DFT code", "values": {"formation energy": -0.096, "cohesive energy": 2.95}, "volume_above_measured_percent": -5.4, "vCPU_hours": 0.13, "longest_run": "Our DFT code, r²SCAN+rVV10 single point (18 atoms, 288 k-points): 12 s on 16 vCPUs (AMD EPYC)"}, {"method": "SCAN", "program": "VASP 6.6.1", "values": {"formation energy": -0.117}, "volume_above_measured_percent": -4.6}], "hybrid functionals": [{"method": "B3LYP", "program": "our DFT code", "values": {"formation energy": -0.209}, "volume_above_measured_percent": 4.8, "vCPU_hours": 0.17, "longest_run": "Our DFT code, B3LYP relaxation (18 atoms, 24 k-points, 7 steps): 12 s on 16 vCPUs (AMD EPYC)"}, {"method": "HSE06", "program": "our DFT code", "values": {"formation energy": -0.08}, "volume_above_measured_percent": -3.9, "vCPU_hours": 0.26, "longest_run": "Our DFT code, HSE06 relaxation (18 atoms, 24 k-points, 5 steps): 38 s on 16 vCPUs (AMD EPYC)"}, {"method": "HSE06", "program": "VASP 6.6.1", "values": {"formation energy": -0.078}, "volume_above_measured_percent": -3.6}, {"method": "HSE06+D3", "program": "our DFT code", "values": {"formation energy": -0.047}, "volume_above_measured_percent": -11.2, "vCPU_hours": 0.32, "longest_run": "Our DFT code, HSE06+D3 relaxation (18 atoms, 24 k-points, 7 steps): 27 s on 16 vCPUs (AMD EPYC)"}, {"method": "HSEsol", "program": "our DFT code", "values": {"formation energy": -0.095}, "volume_above_measured_percent": -8.5, "vCPU_hours": 0.32, "longest_run": "Our DFT code, HSEsol relaxation (18 atoms, 24 k-points, 5 steps): 31 s on 16 vCPUs (AMD EPYC)"}, {"method": "PBE0", "program": "our DFT code", "values": {"formation energy": -0.078}, "volume_above_measured_percent": -3.9, "vCPU_hours": 0.14, "longest_run": "Our DFT code, r²SCAN single point (18 atoms, 288 k-points): 11 s on 4 vCPUs (Intel Xeon)"}, {"method": "r²SCAN0", "program": "our DFT code", "values": {"formation energy": -0.103}, "volume_above_measured_percent": -4.1, "vCPU_hours": 0.14, "longest_run": "Our DFT code, r²SCAN single point (18 atoms, 288 k-points): 11 s on 4 vCPUs (Intel Xeon)"}, {"method": "r²SCANh", "program": "our DFT code", "values": {"formation energy": -0.095}, "volume_above_measured_percent": -3.8, "vCPU_hours": 0.13, "longest_run": "Our DFT code, r²SCAN single point (18 atoms, 288 k-points): 11 s on 4 vCPUs (Intel Xeon)"}], "the RPA": [{"method": "RPA", "program": "VASP 6.6.1", "structure_from": "r²SCAN", "uncertainty_of_the_calculation": {"formation energy": 0.03, "cohesive energy": 0.05}, "notes": ["The RPA's orbitals, r²SCAN's and not PBEsol's, were chosen here partly because they matched measured energies and volumes slightly better, in tests that may have included this crystal."], "values": {"formation energy": -0.13, "cohesive energy": 2.74}}], "quantum Monte Carlo and coupled clusters": [{"method": "AFQMC", "program": "Our DFT code; VASP 6.6.1", "structure_from": "r²SCAN", "uncertainty_of_the_calculation": {"cohesive energy": 0.06}, "notes": ["Our DFT code calculated the energy by auxiliary-field quantum Monte Carlo (AFQMC) for the structure that r²SCAN relaxed, in a supercell of 54 atoms at one k-point, with a basis made from PBEsol's orbitals. VASP carried it to the infinite crystal by the random-phase approximation (RPA) on Hartree–Fock orbitals."], "values": {"cohesive energy": 2.86}}, {"method": "diffusion Monte Carlo", "program": "QMCPACK 4.4.0; Quantum ESPRESSO 7.5", "structure_from": "r²SCAN", "uncertainty_of_the_calculation": {"cohesive energy": 0.07}, "values": {"cohesive energy": 2.8}, "notes_on_the_results": {"notes": ["The walks' statistics alone give an error of 0.006. In our tests this set-up bound three of four binary compounds of Be too weakly, by about 0.1 eV per atom, so the cohesive energy of BeH₂ may be too low by about that much."]}}]}, "without_a_value": [{"methods": ["r²SCAN-L in VASP"], "why": "Our set-up doesn't run it."}]}